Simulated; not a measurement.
{"formula": "Zr2ZnN", "space_group": "P6_3/mmc", "property": "orbital make-up of the electronic states", "method": {"name": "r²SCAN, with Löwdin's projections of the states", "program": "our DFT code", "known_error": "In our tests on 61 crystals, our DFT code and VASP agreed within 0.05 eV on a centre and 1 point on a share nine times in ten, but another choice of orbitals often changes a share by 10 to 60% of itself, and typically moves a centre by 0.1 eV, or by 0.3 for an early metal's d and 0.7 for a metal's p."}, "notes": ["Our DFT code projects the states on free atoms' orbitals, made orthogonal by Löwdin's method, and our own script averages over energy, so counts and shares are approximate.", "A shell's centre is the mean energy of the middle 80% of its filled states, over all its element's atoms, and its marks are the means around their 10% and 90% points. Its count includes its share of the bonds, so a formally empty shell has one too.", "What a shell has below the lowest energy that is counted, as in the 2s bands of N, O and F, is left out, so its count can be short.", "In our tests against measurement (in arXiv:1505.05245 and arXiv:2007.11150), r²SCAN put the d states of Zn and Cd 1.6 to 3.2 eV too high.", "Energies are from the Fermi level, and states are counted down to −12 eV, or −17 for Zn 3d. A shell may have gaps between its marks, so its centre is a mean and needn't be a level. Weight in a distant band can pull a mark far out, and the centre too.", "Densities of states are of both spins, and are converged to about 5%, except beside narrow peaks and in dips. Those at the Fermi level are averaged over about 0.1 eV, so beside a steep edge they take in its tail.", "The rest of the states lies in shells that aren't named, such as most elements' outer s, or in no orbital, as between the atoms. Most metals' empty p shells aren't projected on, so their neighbours' counts and shares take in part of that weight."], "caution": "The crystal's structure or ground state is in some doubt; see the notes after the results.", "values": {"filled_shells": {"Zr 4d": {"electrons_per_atom": 2.9, "centre_eV": -2.4, "lower_mark_eV": -5.7, "upper_mark_eV": -0.4}, "Zn 3d": {"electrons_per_atom": 9.9, "centre_eV": -6.8, "lower_mark_eV": -7.0, "upper_mark_eV": -6.6}, "N 2p": {"electrons_per_atom": 4.1, "centre_eV": -5.16, "lower_mark_eV": -6.1, "upper_mark_eV": -3.9}}, "states_at_the_fermi_level_per_eV_per_atom": 0.38, "mean_states_per_eV_per_atom_in_ranges_from_the_fermi_level": {"−1.5 to 0 eV": 0.67, "−0.3 to 0 eV": 0.46, "0 to 0.3 eV": 0.38, "0 to 1.5 eV": 0.42}, "shares_at_the_fermi_level_percent": {"Zr 4d": 77, "N 2p": 5, "Zn 3d": 1, "the rest": 18}, "states_at_the_fermi_level_per_eV_per_atom_of_its_element": {"Zr 4d": 0.59, "Zn 3d": 0.016, "N 2p": 0.069}}, "structure": {"cell": {"a": 3.282, "c": 13.971}, "sites": [["Zr", "4f", "1/3", "2/3", 0.5885], ["Zn", "2c", "1/3", "2/3", 0.25], ["N", "2a", 0, 0, 0]], "relaxed_in": "r²SCAN", "starting_structure": "a calculated one from the Open Quantum Materials Database"}, "ground_state": {"method": "r²SCAN", "program": "our DFT code", "energy_above_hull_meV_per_atom": 113, "magnetic_order": "none"}, "notes_on_the_results": {"notes": ["Within 1.5 eV of the Fermi level the density of states, per eV and atom and averaged over about 0.1 eV, is highest (0.91) at −0.80 eV. It stays above half of that from −1.68 to −0.18 eV, which reaches beyond those 1.5 eV. Within 1.5 eV of the Fermi level it is lowest (0.28) at +0.60 eV.", "The remaining notes are on the crystal's structure and ground state.", "Another structure of this formula, one built by analogy with a form of Ti₂ZnN, in space group Cmcm, lies 86 meV per atom below the crystal."]}, "run_times": {"this_property": ["Our DFT code, r²SCAN single point with density of states (8 atoms, 432 k-points, 2,645-point k-mesh for the density of states): 19 s on 4 vCPUs (AMD EPYC)."]}}